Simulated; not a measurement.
{"formula": "Y2CoP", "space_group": "Amm2", "property": "relaxed structure and formation energy", "method": {"name": "r²SCAN", "program": "dft", "known_error": "On magnetic metals in our tests, it missed measured formation enthalpies by 0.08 eV per atom and volumes by 2% on average. Its competing phases and elements may have used any of our builds. Put on one zero, their energies agreed within 0.13 meV per atom in nine of ten, but about one magnetic run in fifty ended in another state."}, "notes": ["A learned potential took the relaxation's first steps, and DFT finished it. No distortion of lower symmetry was looked for, except any that an order of spins or orbitals brings, so the crystal may be unstable against one.", "The hull is built from a list of measured and predicted phases of these elements, in the same method. Most of those were relaxed by a learned potential and then loosely by DFT, which in a few left the potential's cell as it was.", "In our tests the cohesive energies of 22 transition metals missed by 0.4 eV per atom on average, and a compound carries its elements' errors in proportion.", "The states at the Fermi level are averaged over about 0.1 eV.", "A label such as Y1 counts that element's sites, in the structure's order.", "The formation energy is relative to hcp Y (ferromagnetic in r²SCAN, unlike the real metal; the moments lower that metal by about 40 meV per Y atom), ferromagnetic fcc Co (lower in r²SCAN than its usual form) and black P (measured enthalpies usually start from red P or else from white P, which lies higher).", "Our list of phases has no other structure of this formula, so none was compared.", "r²SCAN puts the magnetic metals Cr, Fe and Co too low in energy beside many of their compounds, so one that has been made can seem unstable, most of all where that element is among its competing phases. In our tests, the formation energies of CoSb, Co₂P, Zr₂Co, HfCo₂, FeGe, FeSi and Cr₃Si lay about 0.1 to 0.2 eV per atom above measured ones, but those of Pt's alloys with Cr or Fe (CrPt₃, FePt, FePt₃ and Fe₃Pt) lay about as far below.", "r²SCAN can give a metal moments that are too large, or that the real one lacks, and can choose the wrong order."], "values": {"formation_energy_eV_per_atom": -0.918, "energy_above_hull_meV_per_atom": 77, "cohesive_energy_eV_per_atom": 5.01, "band_gap_eV": 0.0, "states_at_fermi_level_per_eV_per_atom": 0.5, "unenhanced_sommerfeld_coefficient_mJ_per_K2_per_mol_of_atoms": 1.19, "density_g_per_cm3": 5.41, "volume_Å3_per_atom": 20.55, "magnetic_order": "antiferromagnetic", "kind_of_order_is_decided_in_this_method": true, "net_moment_μB_per_formula_unit": 0.0, "dimensions_of_bonding": 3, "is_polar": true, "nearest_neighbours_Å": {"Co–P": 2.49, "Y–Co": 2.88, "Y–P": 2.88}, "neighbours": {"Y1": "4 P at 2.88 Å, 3 Co (2 at 2.97 and 1 at 3.06 Å) and 6 Y (2 at 3.56 and 4 at 3.64 Å)", "Y2": "4 Co at 2.88 Å, 3 P (2 at 2.95 and 1 at 3.08 Å) and 6 Y (2 at 3.56 and 4 at 3.64 Å)", "Co": "2 P at 2.49 Å (106° apart) and 7 Y (4 at 2.88, 2 at 2.97 and 1 at 3.06 Å)", "P": "2 Co at 2.49 Å (106° apart) and 7 Y (4 at 2.88, 2 at 2.95 and 1 at 3.08 Å)"}, "shortest_distances_of_other_pairs_Å": {"Co–Co": 3.9}, "lowest_mixture_of_other_formulas": [{"formula": "Y6P5", "space_group": "C2/m", "share_of_atoms": 0.55, "formation_energy_eV_per_atom": -1.709, "structure_is_from": "Alexandria"}, {"formula": "YCo", "space_group": "R-3m", "share_of_atoms": 0.34, "formation_energy_eV_per_atom": -0.116, "structure_is_from": "the Materials Project"}, {"formula": "Y3Co8", "space_group": "Im-3m", "share_of_atoms": 0.11, "formation_energy_eV_per_atom": -0.14, "structure_is_by_analogy": true}], "energy_above_that_mixture_meV_per_atom": 77}, "structure": {"cell": {"a": 3.985, "b": 3.898, "c": 10.584}, "sites": [["Y", "2a", 0, 0, 0], ["Y", "2b", 0.5, 0, 0.2785], ["Co", "2a", 0, 0, 0.7111], ["P", "2b", 0.5, 0, 0.5698]], "relaxed_in": "r²SCAN", "before_relaxation": {"source": "a calculated one from the Alexandria database", "space_group": "Amm2", "cell": {"a": 3.961, "b": 3.876, "c": 10.494}, "sites": [["Y", "2a", 0, 0, 0], ["Y", "2b", 0.5, 0, 0.2776], ["Co", "2a", 0, 0, 0.7059], ["P", "2b", 0.5, 0, 0.5725]]}}, "notes_on_the_results": {"notes": ["Through its 4 P, Y1 shares edges with 6 Y, and corners with 12 Y (Y–P–Y 75 to 150°). Through its 3 P, Y2 shares edges with 2 Y, and corners with 14 Y (Y–P–Y 75 to 139°). That count leaves out Co."]}, "run_times": {"relaxation_and_ground_state": ["The learned potential PET-OMat, first guess at the structure, which DFT may not use (4 atoms): 7 s on 4 vCPUs (Intel Xeon).", "r²SCAN single point, 7 runs: from 9 s (4 atoms, 120 k-points, spin-polarised) to 52 s (4 atoms, 576 k-points, spin-polarised, light settings) on 4 vCPUs (AMD EPYC), summing to 3.2 min.", "r²SCAN single point, 4 runs (spin-polarised): from 15 s (8 atoms, 288 k-points, light settings) to 35 s (8 atoms, 1,512 k-points) on 16 vCPUs (AMD EPYC), summing to 85 s.", "r²SCAN relaxation, 3 runs (4 atoms, spin-polarised): from 18 s (480 k-points, 6 steps) to 54 s (3,024 k-points, 4 steps) on 16 vCPUs (AMD EPYC), summing to 2.1 min.", "r²SCAN single point with band energies (8 atoms, 1,512 k-points, bands at 261 k-points, spin-polarised): 51 s on 16 vCPUs (AMD EPYC).", "Together these used 83 vCPU-minutes."]}}